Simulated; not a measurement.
{"formula": "KV2(PO4)3", "space_group": "Cc", "property": "refractive index and optical absorption", "method": {"name": "r²SCAN+U by independent particles, moved to HSE06's gap, without excitons, local fields, phonons or spin–orbit coupling", "program": "dft", "known_error": "We have no test on magnets, and in our tests on 54 other crystals with direct gaps over 1.2 eV, it missed the refractive index measured below the gap by 3% on average."}, "notes": ["The onsets share the error of HSE06's gap. In our tests on seven magnetic oxides of Ti or V, HSE06's gap was 0.9 to 2.2 eV wider than the measured one.", "Coordinates of k are in the reciprocal axes of the conventional cell.", "The remaining notes are on the crystal's structure and ground state.", "r²SCAN+U can choose the wrong magnetic order, or give one to a crystal that really has none.", "A U can give moments to a compound with one d electron that really has none, as it does the metal SrVO₃, and VO₂, whose ions really pair.", "With a U, an order of the d orbitals can distort a crystal far more than it really does."], "caution": "Some of these results are doubtful; see the notes after them.", "structure": {"cell": {"a": 14.48, "b": 8.319, "c": 8.978, "beta": 121.75}, "sites": [["K", "4a", 0, 0.2352, 0], ["V", "4a", 0.1452, 0.2483, 0.4491], ["V", "4a", 0.3446, 0.2538, 0.0522], ["P", "4a", 0.1045, 0.39, 0.7515], ["P", "4a", 0.2469, 0.0307, 0.2523], ["P", "4a", 0.3853, 0.3879, 0.7468], ["O", "4a", 0.108, 0.4305, 0.287], ["O", "4a", 0.1192, 0.3732, 0.5923], ["O", "4a", 0.1637, 0.0617, 0.5891], ["O", "4a", 0.1796, 0.1339, 0.3033], ["O", "4a", 0.192, 0.3002, 0.9145], ["O", "4a", 0.2986, 0.2944, 0.5892], ["O", "4a", 0.3198, 0.1337, 0.2167], ["O", "4a", 0.3225, 0.0775, 0.9098], ["O", "4a", 0.3718, 0.3892, 0.9038], ["O", "4a", 0.3784, 0.4323, 0.1949], ["O", "4a", 0.4948, 0.3192, 0.7934], ["O", "4a", 0.4961, 0.1836, 0.2028]], "relaxed_in": "r²SCAN+U (U = 1 eV on V)", "starting_structure": "a guess, made by putting other elements into another crystal's structure, and relaxing or resizing it with learned potentials"}, "values": {"refractive_index_at_long_wavelengths": 1.9, "electronic_permittivity": 3.6, "refractive_index_at_589_nm": 2.01, "refractive_index_at_589_nm_by_polarisation": {"nearly perpendicular to the bc plane": 1.96, "along b": 2.01, "at 8° from c": 2.05}, "birefringence_at_long_wavelengths": 0.074, "birefringence_at_589_nm": 0.086, "abbe_number": null, "onset_of_direct_absorption_at_1_per_μm_eV": 2.75, "onset_above_band_gap_eV": 0.06, "onset_of_direct_absorption_at_10_per_μm_eV": 2.87, "direct_absorption_at_589_nm_per_μm": 0, "efficiency_of_an_ideal_solar_cell_0.5_μm_thick_by_direct_absorption_percent": 7.1}, "ground_state": {"method": "r²SCAN+U", "program": "dft", "energy_above_hull_meV_per_atom": 0, "magnetic_order": "ferromagnetic"}, "notes_on_the_results": {"notes": ["Every transition is moved up by 1.62 eV, which makes the least direct gap 2.74 eV, as in HSE06. The band gap in HSE06 is 2.69 eV, and without phonons nothing is absorbed between the two.", "The transition across r²SCAN+U's least direct gap, at a point near k = (0.66, 0.05, −0.13), is forbidden or nearly so: its Kane energy 2|p|²/m is under 0.01 eV. The first transition at that point whose mean Kane energy is 1 eV or more lies 2.55 eV higher.", "The polarisations' onsets lie close together: their spread, from where one reaches 1 per μm to where all do, is 0.01 eV.", "Up to 10 eV, the mean ε₂, smoothed by 0.1 eV, has peaks of 2.2 at 3.0 eV, 2.9 at 5.3 eV and 1.8 at 8.2 eV.", "The mean index rises by 0.1471 from 656 to 486 nm, for an Abbe number of 6.9, which doesn't count, since the crystal absorbs at or near those wavelengths.", "Sunlight (AM1.5G) offers 4.1 mA/cm² above the band gap of 2.69 eV, of which a film 500 nm thick on a mirror, with no reflection at its front, absorbs 3.2. With only the radiative loss of a perfect absorber with that gap, a film's efficiency would be 7.1%. That is as uncertain as the absorption near the edge.", "The shift exceeds the gap that it corrects, so the strength of the absorption near the edge is uncertain. Where that absorption is strong, the index is uncertain too, even at long wavelengths. In a magnet one shift for all transitions is crude, and those within an ion's own shell, which colour many such crystals, are missing.", "The remaining notes are on the crystal's structure and ground state.", "The crystal's relaxation began in space group R-3c with 36 atoms in the primitive cell, and didn't keep that symmetry."]}, "run_times": {"this_property": ["HSE06 single point with band energies (36 atoms, 16 k-points, bands at 6 k-points, spin-polarised): 4.9 min on 16 vCPUs (Intel Xeon).", "r²SCAN+U single point with independent-particle optics (36 atoms, 128 k-points, 246 bands, k·p interpolation between the k-points, spin-polarised): 2.5 min on 16 vCPUs (AMD EPYC).", "r²SCAN+U single point with independent-particle optics (36 atoms, 128 k-points, 1 k-point for the optics, 66 empty bands, spin-polarised): 2.1 min on 16 vCPUs (AMD EPYC).", "Together these used 2.6 vCPU-hours."]}}